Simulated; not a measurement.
{"formula": "Hf6CrSb2", "space_group": "P-62m", "property": "orbital make-up of the electronic states", "method": {"name": "r²SCAN, with Löwdin's projections of the states", "program": "our DFT code", "known_error": "In our tests on 61 crystals, our DFT code and VASP agreed within 0.05 eV on a centre and 1 point on a share nine times in ten, but another choice of orbitals often changes a share by 10 to 60% of itself, and typically moves a centre by 0.1 eV, or by 0.3 for an early metal's d and 0.7 for a metal's p."}, "notes": ["Our DFT code projects the states on free atoms' orbitals, made orthogonal by Löwdin's method, and our own script averages over energy, so counts and shares are approximate.", "A shell's centre is the mean energy of the middle 80% of its filled states, over all its element's atoms, and its marks are the means around their 10% and 90% points. Its count includes its share of the bonds, so a formally empty shell has one too.", "Energies are from the Fermi level, and states are counted down to −17 eV. A shell may have gaps between its marks, so its centre is a mean and needn't be a level. Weight in a distant band can pull a mark far out, and the centre too.", "Densities of states are of both spins, and are converged to about 5%, except beside narrow peaks and in dips. Those at the Fermi level are averaged over about 0.1 eV, so beside a steep edge they take in its tail.", "The rest of the states lies in shells that aren't named, such as most elements' outer s, or in no orbital, as between the atoms. Most metals' empty p shells aren't projected on, so their neighbours' counts and shares take in part of that weight.", "These states are calculated without spin–orbit coupling, which would split Hf 5d and Sb 5p.", "The remaining notes are on the crystal's structure and ground state.", "r²SCAN puts the magnetic metals Cr, Fe and Co too low in energy beside many of their compounds, so one that has been made can seem unstable, most of all where that element is among its competing phases.", "r²SCAN can give a metal moments that are too large, or that the real one lacks, and can choose the wrong order."], "structure": {"cell": {"a": 7.677, "c": 3.71}, "sites": [["Hf", "3f", 0.3953, 0, 0], ["Hf", "3g", 0.757, 0, 0.5], ["Cr", "1a", 0, 0, 0], ["Sb", "2d", "1/3", "2/3", 0.5]], "relaxed_in": "r²SCAN", "starting_structure": "a calculated one from the Open Quantum Materials Database"}, "values": {"filled_shells": {"Hf 5d": {"electrons_per_atom": 3.1, "centre_eV": -1.91, "lower_mark_eV": -5.1, "upper_mark_eV": -0.4}, "Cr 3d": {"electrons_per_atom": 5.1, "centre_eV": -1.94, "lower_mark_eV": -2.8, "upper_mark_eV": -0.5}, "Sb 5s": {"electrons_per_atom": 1.4, "centre_eV": -10.6, "lower_mark_eV": -11.4, "upper_mark_eV": -7.6}, "Sb 5p": {"electrons_per_atom": 3.6, "centre_eV": -3.93, "lower_mark_eV": -5.8, "upper_mark_eV": -1.7}}, "states_at_the_fermi_level_per_eV_per_atom": 0.53, "mean_states_per_eV_per_atom_in_ranges_from_the_fermi_level": {"−1.5 to 0 eV": 0.82, "−0.3 to 0 eV": 0.65, "0 to 0.3 eV": 0.53, "0 to 1.5 eV": 0.68}, "shares_at_the_fermi_level_percent": {"Hf 5d": 75, "Cr 3d": 13, "Sb 5p": 3, "the rest": 8}, "states_at_the_fermi_level_per_eV_per_atom_of_its_element": {"Hf 5d": 0.6, "Cr 3d": 0.63, "Sb 5s": 0.004, "Sb 5p": 0.07}}, "ground_state": {"method": "r²SCAN", "program": "our DFT code", "energy_above_hull_meV_per_atom": 24, "magnetic_order": "ferromagnetic"}, "notes_on_the_results": {"notes": ["Within 1.5 eV of the Fermi level the density of states, per eV and atom and averaged over about 0.1 eV, is highest (0.96) at the lower end of that range. Within 1.5 eV of the Fermi level it is lowest (0.49) at +0.10 eV."]}, "run_times": {"this_property": ["Our DFT code, r²SCAN single point with density of states, 2 runs (9 atoms, 1,800-point k-mesh for the density of states, spin-polarised): 1.8 min (360 k-points) and 2.3 min (960 k-points) on 16 vCPUs (AMD EPYC)."]}}